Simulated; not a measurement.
{"formula": "Mn2Te3", "space_group": "P2_1/m", "property": "magnetic moments under pressure", "method": {"name": "r²SCAN, from cells of slightly less and more volume with the shape and atoms relaxed, at 0 K", "program": "dft", "known_error": "In our tests of r²SCAN on three strongly magnetic metals, the net moment's fall with pressure was within 12% of the measured one in two of them, but three times too small in YFe₂, and in 29 crystals whose d ln m/d ln V was 1 or more, another meta-GGA found no magnetic order in half, and typically differed by a factor of two in the rest."}, "notes": ["r²SCAN can give V, Cr or Mn moments that are too large, or that the real metal lacks, and may then make it far too soft. In one test, on ten metals in which a third or more of the atoms were of those elements and had at least 1 μB, three bulk moduli were 24 to 43% below the measured ones, and the rest within 18%.", "The values leave out spin–orbit coupling.", "The remaining notes are on the crystal's structure and ground state.", "r²SCAN can give a metal moments that are too large, or that the real one lacks, and can choose the wrong order.", "r²SCAN's large moments on Mn made several metals' volumes over 5% too large in our tests."], "caution": "The crystal's structure or ground state is in some doubt; see the notes after the results.", "structure": {"cell": {"a": 7.048, "b": 4.053, "c": 9.617, "beta": 103.12}, "sites": [["Mn", "2e", 0.1399, 0.25, 0.157], ["Mn", "2e", 0.275, 0.25, 0.5125], ["Te", "2e", 0.5243, 0.25, 0.32], ["Te", "2e", 0.7635, 0.25, 1.0067], ["Te", "2e", 0.9613, 0.25, 0.6555]], "relaxed_in": "r²SCAN", "starting_structure": "a calculated one from the Alexandria database"}, "values": {"log_moment_slope_with_log_volume": 0.36, "hydrostatic_bulk_modulus_GPa": 36.5}, "ground_state": {"method": "r²SCAN", "program": "dft", "energy_above_hull_meV_per_atom": 38, "magnetic_order": "ferromagnetic"}, "notes_on_the_results": {"notes": ["With 2% less and more volume (steps of 0.02 in ln V), and the shape and atoms relaxed, in the same magnetic order, the pressure changes by +0.78 and −0.68 GPa, which is a bulk modulus of 36.5 GPa. Each 1% of volume changes a by 0.39%, b by 0.28% and c by 0.36%, and the angles too.", "The integral of the spin density's size, which is 1.86 μB per atom, changes by −0.73% when squeezed and by +0.70% when stretched, so d ln m/d ln V is 0.36. The net moment doesn't change.", "The remaining notes are on the crystal's structure and ground state.", "Another structure of this formula, one built by analogy with a form of Cr₂Te₃, in space group P-31c, lies 8 meV per atom below the crystal."]}, "run_times": {"this_property": ["r²SCAN relaxation in a fixed cell, 9 runs (10 atoms, 336 k-points, spin-polarised): from 32 s (2 steps) to 94 s (4 steps) on 16 vCPUs, summing to 8.3 min."]}}